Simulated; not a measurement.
{"title": "Cl* + H* → HCl(g), at the two atoms of one dimer (Ge–Cl and Ge–H) on Si(001)-2×1, with its top three layers of Ge", "sort": "recombinative desorption", "process": "epitaxy on Si from the vapour, or its doping, pretreatment or contamination", "equation": "Cl* + H* → HCl(g)", "surface": "Si(001)-2×1, with its top three layers of Ge: rows of dimers, eight to a cell. It is clean but for the reacting site. The site is the two atoms of one dimer (Ge and Ge), of which the first bears Cl and the second H. In the equation, * marks a group on the surface.", "series": [{"series": "recombinative desorption, as the top layers change (reaction: Cl* + H* → HCl(g); crystal: Si; face: (001)-2×1; cover of the other sites: none; site: the two atoms of one dimer)", "what_changes": "the top layers", "here": "with its top three layers of Ge, at the two atoms of one dimer (Ge–Cl and Ge–H)"}, {"series": "recombinative desorption, as the reaction changes (crystal: Si; face: (001)-2×1; cover of the other sites: none; site: the two atoms of one dimer; top layers: with its top three layers of Ge)", "what_changes": "the reaction", "here": "Cl* + H* → HCl(g), at the two atoms of one dimer (Ge–Cl and Ge–H)"}, {"series": "recombinative desorption, as the cover of the other sites changes (reaction: Cl* + H* → HCl(g); crystal: Si; face: (001)-2×1; top layers: with its top three layers of Ge; at the two atoms of one dimer (Ge–Cl and Ge–H))", "what_changes": "the cover of the other sites", "here": "none"}, {"series": "recombinative desorption, as the site changes (reaction: Cl* + H* → HCl(g); crystal: Si; face: (001)-2×1; cover of the other sites: none; top layers: with its top three layers of Ge)", "what_changes": "the site", "here": "at the two atoms of one dimer (Ge–Cl and Ge–H)"}], "method": {"slab": "The slab has 7 atomic layers, and was built at the bulk's r²SCAN+rVV10 lattice constants. Its lowest two layers are held, as is the underside's ending of H. The top's reconstruction and cover were chosen, and weren't tested against others. For this record DFT relaxed all but the 64 held atoms of the slab's 146 (Ge₄₈Si₆₄H₃₃Cl), in a periodic cell of 15.37 by 15.37 Å at 90° (2.36 nm²) that is 25 Å high.", "dft": "Plane-wave PAW DFT in our DFT code, with a cutoff of 510 eV (around which the plane waves fade out), the single k-point (0.25, 0.25), Gaussian smearing of 0.02 eV and a dipole correction. Each gas is one molecule in a box, at the same cutoff. Structures were converged on r²SCAN+rVV10's own forces, to 0.03 eV/Å unless a doubt says otherwise, by our optimiser, in which a learned potential only chooses the next point. Each energy is then a single point with a search for lower electronic states, magnetic ones included. The values in HSE06-D3(BJ), rev-vdW-DF2 and RPBE are such single points on r²SCAN+rVV10's structures, and not those methods' own minima or saddles. RPBE has no dispersion term, so can put a state that dispersion binds, as it does a large adsorbed molecule, far too high.", "search": "Paths were searched with the potential PET-MAD (PET-MAD-S 1.6, learned from r²SCAN without spin), with D3(BJ) added. From 3 choices of reacting atoms it relaxed 189 poses with the bonds half made, tried to climb from 3 of them to saddles, and drove the bonds from 20 other starts, and found 23 paths, repeats included. A first search's saddle tilted like both neighbouring dimers, and lay higher, so this path is from a second, with the bare dimers tilted the other way. One of the lowest paths was then tried in DFT. Each saddle has a negative curvature in DFT, and was followed down on both sides. A lower path, or another reaction altogether, may exist.", "zero_point_terms": "They are harmonic, from the vibrations of 8 atoms at and around the reacting bonds, with all the others held. Each is for r²SCAN+rVV10's own states, and needn't suit a method whose value is between others."}, "known_errors": ["This sort of step missed our check against measurements. Against 6 measured barriers to the desorption of H₂ from Si, Ge and diamond, and of HCl and HBr from Ge, with zero-point terms added and the lowest of our mechanisms for each, r²SCAN+rVV10 was off by 0.33 eV on average (15% of their mean size), and too high in 4. On the same structures the error was 0.34 eV (15%) in HSE06-D3(BJ), 0.43 eV (19%) in rev-vdW-DF2, 0.49 eV (21%) in RPBE. Of 8 differences over 0.3 eV between those cases, r²SCAN+rVV10 had the right sign in 8, and was off by 0.63 eV (39%) on average. Most of the references rest on desorption peaks with an assumed prefactor, and are uncertain by about 15%. The largest misses, on diamond, are each for one mechanism. ", "In 94 random steps of this kind, a second search with two to four times the tries found a path more than 0.1 eV lower, or one with no barrier, in 6, where barriers averaged 1.0 eV. Six slower ones hadn't ended, and neither search can find a mechanism that wasn't among its routes.", "On our structures, mostly of non-metals, VASP's single points repeated 133 of r²SCAN+rVV10's barriers to 0.008 eV on average (1% of their mean size), and 159 reaction energies to 0.012 eV (1%). A finer k-mesh moved such values by under 0.01 eV on average (under 1%), and by 0.17 eV at most.", "Energies are electronic ones, extrapolated to no smearing, with no zero-point, thermal or entropy terms and no spin–orbit coupling. They hold for this slab and coverage, and the slab's size wasn't varied for this case."], "reacting_bonds": {"site_and_mechanism": "the two groups join and leave", "bonds_to_form": ["Cl146–H145"], "bonds_to_break": ["Ge12–H145"], "pairs_that_the_search_drew_together": ["Ge12–Cl146"], "bonds_free_to_break_or_stay": ["Ge11–Cl146"]}, "outcome": "One saddle was found on the path. The path's largest rise is from the surface before the step to the products apart.", "values": [{"quantity": "barrier", "definition": "The energy of the saddle less that of the surface before the step.", "eV": {"r²SCAN+rVV10": 1.65, "HSE06-D3(BJ)": 1.66, "rev-vdW-DF2": 1.41, "RPBE": 1.44}, "agreement": "The slab's 3 methods with dispersion span 0.25 eV, or 15% of r²SCAN+rVV10's value.", "zero_point_term_to_add_eV": {"r²SCAN+rVV10": -0.08}}, {"quantity": "reverse barrier", "definition": "The energy of the saddle less that of the path's end.", "eV": {"r²SCAN+rVV10": 0.06, "HSE06-D3(BJ)": 0.14, "rev-vdW-DF2": 0.11, "RPBE": 0.17}, "agreement": "The slab's 3 methods with dispersion span 0.08 eV.", "zero_point_term_to_add_eV": {"r²SCAN+rVV10": -0.06}}, {"quantity": "largest rise", "definition": "Each method's own largest rise from one state to a later one, between the reactants and the products, among the states that it calculated. In r²SCAN+rVV10 it's from the surface before the step to the products apart.", "eV": {"r²SCAN+rVV10": 1.91, "HSE06-D3(BJ)": 1.87, "rev-vdW-DF2": 1.56, "RPBE": 1.44}, "agreement": "The slab's 3 methods with dispersion span 0.35 eV, or 18% of r²SCAN+rVV10's value.", "zero_point_term_to_add_eV": {"r²SCAN+rVV10": -0.06}}, {"quantity": "reaction energy", "definition": "The energy of the products apart less that of the surface before the step. It's negative where the step releases energy. The surface after is the lowest of 3 relaxed forms.", "eV": {"r²SCAN+rVV10": 1.91, "HSE06-D3(BJ)": 1.87, "rev-vdW-DF2": 1.56, "RPBE": 1.22}, "agreement": "The slab's 3 methods with dispersion agree on the sign, and span 0.35 eV, or 18% of r²SCAN+rVV10's value. RPBE, without dispersion, has the same sign as r²SCAN+rVV10.", "zero_point_term_to_add_eV": {"r²SCAN+rVV10": -0.06}}, {"quantity": "reaction energy before anything leaves", "definition": "The energy of the path's end less that of the surface before the step.", "eV": {"r²SCAN+rVV10": 1.59, "HSE06-D3(BJ)": 1.53, "rev-vdW-DF2": 1.3, "RPBE": 1.26}, "agreement": "The slab's 3 methods with dispersion agree on the sign, and span 0.29 eV, or 18% of r²SCAN+rVV10's value. RPBE, without dispersion, has the same sign as r²SCAN+rVV10.", "zero_point_term_to_add_eV": {"r²SCAN+rVV10": -0.02}}, {"quantity": "desorption energy of what leaves", "definition": "The energy of the products apart less that of the path's end. It includes the surface's relaxation afterwards, and no barrier to it was searched for.", "eV": {"r²SCAN+rVV10": 0.32, "HSE06-D3(BJ)": 0.34, "rev-vdW-DF2": 0.25, "RPBE": -0.04}, "agreement": "The slab's 3 methods with dispersion agree on the sign, and span 0.09 eV, or 28% of r²SCAN+rVV10's value. RPBE, without dispersion, has the opposite sign to r²SCAN+rVV10.", "zero_point_term_to_add_eV": {"r²SCAN+rVV10": -0.04}}], "rate_constants": {"about": "log₁₀ of rates in s⁻¹ over one saddle at one site, by harmonic transition-state theory. Each takes its method's energies, and r²SCAN+rVV10's quantum vibrations of the atoms that the zero-point terms cover, with those under 50 cm⁻¹ raised to that. The spread is that of the methods with dispersion. It isn't the whole error, since tunnelling, other paths, anharmonic motion and the other atoms' entropy are left out. None is given where a barrier is too low for the theory, or from a molecule that the method binds by under 3kT. They haven't been checked against measurements, and aren't rates of growth or etching.", "tables": [{"of": "From the surface before the step over the saddle. The products lie above this saddle, so the whole step can be far slower.", "rates": [{"celsius": 400, "log10_per_second": {"r²SCAN+rVV10": 1.3, "HSE06-D3(BJ)": 1.1, "rev-vdW-DF2": 3.0, "RPBE": 2.8}, "spread_in_decades": 1.9}, {"celsius": 600, "log10_per_second": {"r²SCAN+rVV10": 4.0, "HSE06-D3(BJ)": 3.9, "rev-vdW-DF2": 5.4, "RPBE": 5.2}, "spread_in_decades": 1.5}, {"celsius": 800, "log10_per_second": {"r²SCAN+rVV10": 5.7, "HSE06-D3(BJ)": 5.7, "rev-vdW-DF2": 6.9, "RPBE": 6.7}, "spread_in_decades": 1.2}, {"celsius": 1000, "log10_per_second": {"r²SCAN+rVV10": 6.9, "HSE06-D3(BJ)": 6.9, "rev-vdW-DF2": 7.9, "RPBE": 7.8}, "spread_in_decades": 1.0}]}, {"of": "Backwards from the path's end over the saddle. The molecule can desorb instead, so this doesn't rank gases by how readily they react.", "rates": [{"celsius": 400, "log10_per_second": {"r²SCAN+rVV10": null, "HSE06-D3(BJ)": 11.0, "rev-vdW-DF2": 11.2, "RPBE": null}}, {"celsius": 600, "log10_per_second": {"r²SCAN+rVV10": null, "HSE06-D3(BJ)": 11.1, "rev-vdW-DF2": null, "RPBE": null}}, {"celsius": 800, "log10_per_second": {"r²SCAN+rVV10": null, "HSE06-D3(BJ)": 11.1, "rev-vdW-DF2": null, "RPBE": null}}]}]}, "states": {"about": "All of these are r²SCAN+rVV10's, unless a key names another method. An atom's number is its place in the cell, and a bonded neighbour is any atom within about 1.3 times the sum of the covalent radii, which at a saddle can be a mere contact. Energies count from the surface before the step, with any arriving gas far away. An imaginary wavenumber is from DFT's curvature along a direction that the optimiser's model gave, so its size is a lower limit. Stiff vibrations are the harmonic ones above 1300 cm⁻¹, of the atoms around the reacting bonds alone. Bader's charges are left out where their basins were doubtful, and on a slab with covalent bonds between like atoms, where their signs can mislead. Löwdin's are on another scale, and are too positive by the electrons that their orbitals miss, as their mean shows. A slab's gap and edges are those of the whole thin slab at its k-points, surface states and underside included, so they aren't the material's own. Those points omit Γ, so they can overstate even the slab's gap, and serve only to compare states. Where a molecule has no bound empty level, its LUMO is a state of its box. The dipole is the whole cell's, and is positive where its positive end is on top.", "in_order": [{"state": "the surface before the step", "is": "a minimum", "energy_eV": 0.0, "lengths_Å": {"Cl146–H145": 3.89, "Ge12–H145": 1.53, "Ge12–Cl146": 3.79, "Ge11–Cl146": 2.19}, "stiff_vibrations_per_cm": [2078], "bonded_neighbours_Å": {"Ge11": "Cl146 2.19, Ge27 2.42, Ge23 2.42, Ge12 2.48", "Ge12": "H145 1.53, Ge28 2.42, Ge24 2.42, Ge11 2.48", "H145": "Ge12 1.53", "Cl146": "Ge11 2.19"}, "loewdin_charges_e": {"Ge11": 0.3, "Ge12": 0.11, "H145": -0.01, "Cl146": -0.27, "mean of all atoms": 0.04}, "gap_eV": {"r²SCAN+rVV10": 0.85, "HSE06-D3(BJ)": 1.24}, "band_edges_from_the_vacuum_eV": {"r²SCAN+rVV10": {"highest_filled": -5.14, "lowest_empty": -4.29}, "HSE06-D3(BJ)": {"highest_filled": -5.27, "lowest_empty": -4.04}}, "dipole_e_Å": -0.23}, {"state": "the path's start", "is": "a minimum", "energy_eV": 0.0, "lengths_Å": {"Cl146–H145": 3.89, "Ge12–H145": 1.53, "Ge12–Cl146": 3.79, "Ge11–Cl146": 2.19}}, {"state": "the saddle", "is": "a saddle", "energy_eV": 1.65, "lengths_Å": {"Cl146–H145": 1.47, "Ge12–H145": 1.98, "Ge12–Cl146": 3.26, "Ge11–Cl146": 2.56}, "angles_deg": {"Ge12–H145–Cl146": 142, "Ge11–Cl146–H145": 71}, "imaginary_wavenumber_per_cm": 267, "bonded_neighbours_Å": {"Ge11": "Ge27 2.41, Ge23 2.41, Ge12 2.52, Cl146 2.56", "Ge12": "Ge24 2.45, Ge28 2.45, Ge11 2.52", "H145": "Cl146 1.47", "Cl146": "H145 1.47, Ge11 2.56"}, "loewdin_charges_e": {"Ge11": 0.24, "Ge12": -0.13, "H145": 0.18, "Cl146": -0.13, "mean of all atoms": 0.04}, "gap_eV": {"r²SCAN+rVV10": 0.86, "HSE06-D3(BJ)": 1.24}, "dipole_e_Å": -0.09}, {"state": "the path's end", "is": "a minimum", "energy_eV": 1.59, "lengths_Å": {"Cl146–H145": 1.29, "Ge12–H145": 2.95, "Ge12–Cl146": 3.83, "Ge11–Cl146": 2.86}, "stiff_vibrations_per_cm": [2796], "bonded_neighbours_Å": {"Ge11": "Ge23 2.41, Ge27 2.41, Ge12 2.53", "Ge12": "Ge24 2.49, Ge28 2.49, Ge11 2.53", "H145": "Cl146 1.29", "Cl146": "H145 1.29"}, "loewdin_charges_e": {"Ge11": 0.21, "Ge12": -0.16, "H145": 0.28, "Cl146": -0.07, "mean of all atoms": 0.04}, "gap_eV": {"r²SCAN+rVV10": 0.85, "HSE06-D3(BJ)": 1.23}, "dipole_e_Å": 0.09}, {"state": "the surface after the step", "is": "a minimum", "bonded_neighbours_Å": {"Ge11": "Ge27 2.40, Ge23 2.40, Ge12 2.51", "Ge12": "Ge24 2.49, Ge28 2.50, Ge11 2.51"}, "loewdin_charges_e": {"Ge11": 0.22, "Ge12": -0.09, "mean of all atoms": 0.04}, "gap_eV": {"r²SCAN+rVV10": 0.83, "HSE06-D3(BJ)": 1.22}, "band_edges_from_the_vacuum_eV": {"r²SCAN+rVV10": {"highest_filled": -5.01, "lowest_empty": -4.18}, "HSE06-D3(BJ)": {"highest_filled": -5.13, "lowest_empty": -3.91}}, "dipole_e_Å": -0.07}, {"state": "the leaving gas", "is": "a molecule of HCl", "lengths_Å": {"Cl146–H145": 1.28}, "stiff_vibrations_per_cm": [2973], "bonded_neighbours_Å": {"H145": "Cl146 1.28", "Cl146": "H145 1.28"}, "loewdin_charges_e": {"H145": 0.28, "Cl146": -0.19, "mean of all atoms": 0.05}, "homo_lumo_gap_eV": {"r²SCAN+rVV10": 7.77, "HSE06-D3(BJ)": 8.29}}]}, "structures": {"about": "Positions in Å of the reacting groups and the atoms that hold them, with the vacuum along +z. The slab is periodic in its plane, so two bonded atoms may be printed a cell apart. The minima and saddles are r²SCAN+rVV10's.", "the path's start": "Ge11 8.30 7.69 15.09; Ge12 10.78 7.69 15.22; Ge23 7.76 5.63 13.94; Ge24 11.47 5.79 13.90; Ge27 7.76 9.75 13.94; Ge28 11.46 9.59 13.90; H145 11.37 7.69 16.64; Cl146 7.51 7.69 17.13", "the saddle": "Ge11 8.50 7.69 14.85; Ge12 10.94 7.69 15.47; Ge23 7.74 5.59 13.94; Ge24 11.48 5.86 13.93; Ge27 7.73 9.78 13.94; Ge28 11.48 9.52 13.93; H145 9.74 7.69 17.04; Cl146 8.32 7.69 17.41", "the path's end": "Ge11 8.60 7.69 14.82; Ge12 11.00 7.69 15.62; Ge23 7.75 5.61 13.94; Ge24 11.46 5.91 13.95; Ge27 7.75 9.76 13.94; Ge28 11.46 9.47 13.95; H145 8.96 7.69 17.75; Cl146 7.68 7.68 17.53"}, "run_times": ["relaxations with the learned potential PET-MAD and D3(BJ) (146 atoms): 39 s on 8 vCPUs (AMD EPYC).", "r²SCAN+rVV10 relaxation in our DFT code, with the learned potential PET-MAD choosing the steps, 8 runs (144 to 146 atoms): 65 to 189 s each on 16 vCPUs (AMD EPYC, Intel Xeon).", "r²SCAN+rVV10 single point in our DFT code, with a search for lower electronic states, 16 runs (144 to 146 atoms): 116 to 799 s each on 16 vCPUs (AMD EPYC, Intel Xeon, Intel Xeon 6975P-C).", "search for the step's paths with the learned potential PET-MAD and D3(BJ), 2 runs (146 atoms): 2,066 to 4,415 s each on 16 vCPUs (AMD EPYC).", "r²SCAN+rVV10 search for saddles and their ends in our DFT code, with the learned potential PET-MAD choosing the steps, 2 runs (146 atoms): 1,669 to 1,776 s each on 16 vCPUs (AMD EPYC, Intel Xeon).", "r²SCAN+rVV10 relaxation of a molecule in our DFT code, with the learned potential PET-MAD choosing the steps, 2 runs (2 atoms): 18 to 33 s each on 8 vCPUs (AMD EPYC, Intel Xeon).", "r²SCAN+rVV10 single point of a molecule in our DFT code, with a search for lower electronic states, 2 runs (2 atoms): 20 to 24 s each on 8 vCPUs (AMD EPYC 9755, Intel Xeon).", "rev-vdW-DF2 single point of a molecule in our DFT code, with a search for lower electronic states, 2 runs (2 atoms): 14 to 15 s each on 8 vCPUs (AMD EPYC, Intel Xeon).", "RPBE single point of a molecule in our DFT code, with a search for lower electronic states, 2 runs (2 atoms): 8 to 9 s each on 8 vCPUs (AMD EPYC, Intel Xeon).", "HSE06-D3(BJ) single point of a molecule in our DFT code, with a search for lower electronic states, 2 runs (2 atoms): 14 to 25 s each on 8 vCPUs (Intel Xeon).", "rev-vdW-DF2 single point in our DFT code, with a search for lower electronic states, 2 runs (146 atoms): 145 to 170 s each on 16 vCPUs (AMD EPYC, Intel Xeon).", "RPBE single point in our DFT code, with a search for lower electronic states, 2 runs (146 atoms): 72 to 91 s each on 16 vCPUs (AMD EPYC).", "HSE06-D3(BJ) single point in our DFT code, with a search for lower electronic states, 2 runs (146 atoms): 27 to 30 s each on one H100.", "rev-vdW-DF2 single points on 3 structures in our DFT code, with a search for lower electronic states, 2 runs (146 atoms): 307 to 560 s each on 16 vCPUs (AMD EPYC, Intel Xeon).", "RPBE single points on 3 structures in our DFT code, with a search for lower electronic states, 2 runs (146 atoms): 263 to 621 s each on 16 vCPUs (AMD EPYC, Intel Xeon).", "HSE06-D3(BJ) single points on 3 structures in our DFT code, with a search for lower electronic states, 2 runs (146 atoms): 79 to 86 s each on one H100.", "r²SCAN+rVV10 force constants by finite differences in our DFT code, 8 runs (144 to 146 atoms): 567 to 1,411 s each on 16 vCPUs (AMD EPYC, Intel Xeon).", "r²SCAN+rVV10 force constants by finite differences in our DFT code, 2 runs (2 atoms): 29 to 32 s each on 8 vCPUs (AMD EPYC, Intel Xeon)."]}